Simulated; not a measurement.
{"formula": "C7H10N2O2", "space_group": "P-1", "property": "relaxed structure and formation energy", "method": {"name": "r²SCAN+rVV10", "program": "dft", "known_error": "On molecular and organic crystals with hydrogen in our tests, none with a Hubbard U, it put 14 formation energies 0.1 eV per atom below their measured enthalpies, and made volumes 5% too small, on average. Its competing phases and elements may have used any of our builds. Put on one zero, their energies agreed within 0.13 meV per atom in nine of ten, but about one magnetic run in fifty ended in another state."}, "notes": ["The hull is built from a list of measured and predicted phases of these elements, in the same method. Most of those were relaxed by a learned potential and then loosely by DFT, which in a few left the potential's cell as it was.", "The formation energy leaves out zero-point energy, which matters with so much hydrogen.", "The cohesive energy is relative to free atoms, and not to free molecules.", "An organic compound can lie far above the hull and still keep, since its bonds change only over high barriers.", "The groups are judged by their atoms' distances, and leave out bonds to metals.", "A label such as C1 counts that element's sites, in the structure's order.", "The formation energy is relative to graphite, H₂ molecules, O₂ molecules and N₂ molecules.", "Our list of phases has no other structure of this formula, so none was compared.", "In a crystal of molecules, the gap in r²SCAN+rVV10 was typically 35 to 45% narrower than by G₀W₀ in our tests."], "values": {"formation_energy_eV_per_atom": -0.22, "energy_above_hull_meV_per_atom": 230, "cohesive_energy_eV_per_atom": 4.63, "band_gap_eV": 3.63, "gap_is_direct": false, "least_direct_gap_eV": 3.66, "density_g_per_cm3": 1.39, "volume_Å3_per_atom": 8.79, "magnetic_order": "none", "covalent_groups_of_non_metals_per_formula_unit": {"C7H10N2O2": 1}, "dimensions_of_bonding": 0, "is_polar": false, "nearest_neighbours_Å": {"C–H": 1.09, "C–N": 1.16, "C–O": 1.22, "C–C": 1.39}, "neighbours": {"C1 and C5": "3 H at 1.09 Å and 1 N at 1.46 Å", "C2": "1 N at 1.16 Å and 1 C at 1.41 Å (N–C–C 177°)", "C3": "3 C (1 at 1.39, 1 at 1.41 and 1 at 1.46 Å)", "C4": "1 H at 1.09 Å, 1 N at 1.32 Å and 1 C at 1.39 Å (N–C–C 129°)", "C6": "2 O at 1.22 and 1.35 Å and 1 C at 1.46 Å", "C7": "3 H at 1.09 Å and 1 O at 1.44 Å", "H1, H2, H3, H4, H5, H6, H7, H8, H9 and H10": "1 C at 1.09 Å", "O1": "2 C at 1.35 and 1.44 Å (116° apart)", "O2": "1 C at 1.22 Å", "N1": "3 C (1 at 1.32 and 2 at 1.46 Å)", "N2": "1 C at 1.16 Å"}, "lowest_mixture_of_other_formulas": [{"formula": "NH3·H2O", "space_group": "Pbca", "share_of_atoms": 0.667, "formation_energy_eV_per_atom": -0.675}, {"formula": "C", "share_of_atoms": 0.333}], "energy_above_that_mixture_meV_per_atom": 230}, "measured": ["Measured at an unlisted temperature: a = 7.110 Å, b = 7.817 Å, c = 8.245 Å, α = 97.27°, β = 93.43° and γ = 115.68° (Kant et al., Acta Crystallographica E, 2012; COD 2236230). The relaxed volume is 9.2% smaller. In the measured cell, the relaxed fractional coordinates put every atom but H within 0.15 Å of its measured place, and every H within 0.40 Å. A measured place of H is often rough, above all where it was found with X-rays, which hardly see H and put it too near the atom that it is bonded to.", "Measured: volume 9.67 Å³/atom (293 K, diffraction).", "Measured: volume 9.08 Å³/atom (diffraction)."], "structure": {"cell": {"a": 6.9, "b": 7.312, "c": 8.158, "alpha": 97.93, "beta": 93.96, "gamma": 113.92}, "sites": [["C", "2i", 0.0108, 0.1926, 0.3078], ["C", "2i", 0.0737, 0.368, 0.802], ["C", "2i", 0.1102, 0.7461, 0.1305], ["C", "2i", 0.1133, 0.7962, 0.9716], ["C", "2i", 0.2663, 0.2856, 0.1027], ["C", "2i", 0.3177, 0.794, 0.2247], ["C", "2i", 0.4938, 0.7519, 0.4653], ["H", "2i", 0.0704, 0.0829, 0.3407], ["H", "2i", 0.0959, 0.3373, 0.3941], ["H", "2i", 0.1595, 0.8644, 0.6837], ["H", "2i", 0.2703, 0.8589, 0.9316], ["H", "2i", 0.2707, 0.2351, 0.9719], ["H", "2i", 0.3562, 0.4506, 0.1345], ["H", "2i", 0.3444, 0.2164, 0.178], ["H", "2i", 0.3981, 0.0868, 0.5061], ["H", "2i", 0.428, 0.3307, 0.6043], ["H", "2i", 0.4456, 0.6925, 0.5779], ["O", "2i", 0.2969, 0.7216, 0.3688], ["O", "2i", 0.4914, 0.887, 0.1812], ["N", "2i", 0.0463, 0.2216, 0.1371], ["N", "2i", 0.2203, 0.4677, 0.7432]], "relaxed_in": "r²SCAN+rVV10", "before_relaxation": {"source": "a measured one from the Crystallography Open Database", "space_group": "P-1", "cell": {"a": 7.11, "b": 7.817, "c": 8.245, "alpha": 97.27, "beta": 93.43, "gamma": 115.68}, "sites": [["C", "2i", 0.0009, 0.1883, 0.2987], ["C", "2i", 0.0718, 0.362, 0.7958], ["C", "2i", 0.1115, 0.743, 0.1305], ["C", "2i", 0.1124, 0.7894, 0.9748], ["C", "2i", 0.2594, 0.2984, 0.1018], ["C", "2i", 0.314, 0.7891, 0.2208], ["C", "2i", 0.4842, 0.7555, 0.4626], ["H", "2i", 0.0498, 0.0964, 0.3228], ["H", "2i", 0.0737, 0.3051, 0.3773], ["H", "2i", 0.1475, 0.8635, 0.6949], ["H", "2i", 0.2448, 0.8433, 0.9401], ["H", "2i", 0.2642, 0.2414, 0.9929], ["H", "2i", 0.323, 0.436, 0.1107], ["H", "2i", 0.3346, 0.2633, 0.1813], ["H", "2i", 0.4235, 0.109, 0.5118], ["H", "2i", 0.4476, 0.309, 0.5988], ["H", "2i", 0.4509, 0.705, 0.5629], ["O", "2i", 0.2938, 0.7246, 0.3658], ["O", "2i", 0.484, 0.8752, 0.1749], ["N", "2i", 0.0414, 0.2293, 0.133], ["N", "2i", 0.215, 0.4493, 0.7343]]}}, "notes_on_the_results": {"notes": ["DFT reaches this structure both by itself and after a learned potential has taken the relaxation's first steps. No distortion of lower symmetry was looked for, except any that an order of spins or orbitals brings, so the crystal may be unstable against one.", "Its volume ends 9% smaller and its cell's b ends 6% shorter than in the measured structure from which it began. The calculation leaves out thermal and zero-point expansion.", "The strongest bonds, judged by their lengths, form separate C₇H₁₀O₂N₂ groups, and the shortest contact between those is H–H at 2.23 Å. Between atoms other than H it is C–C at 3.14 Å.", "No moments survive from a start with parallel spins.", "The band gap is indirect, from the zone-boundary point k = (0.5, −0.5, 0.5) to the zone-boundary point k = (0, 0, 0.5). The least direct gap lies at a point near k = (0.37, −0.51, 0.29). Here k is in the reciprocal axes of the conventional cell."]}, "run_times": {"relaxation_and_ground_state": ["The learned potential PET-MAD, first guess at the structure, which DFT may not use (42 atoms): 28 s on 4 vCPUs (AMD EPYC).", "r²SCAN+rVV10 single point, 2 runs (42 atoms, 36 k-points, spin-polarised): 14 to 19 s each on 16 vCPUs (Intel Xeon).", "r²SCAN+rVV10 relaxation, 5 runs (42 atoms): from 9 s (18 k-points, 12 steps) to 31 s (36 k-points, 16 steps) on 16 vCPUs, summing to 88 s.", "r²SCAN+rVV10 single point with band energies, 3 runs (42 atoms, 36 k-points): from 9 s (bands at 15 k-points) to 19 s (bands at 118 k-points) on 16 vCPUs (Intel Xeon), summing to 39 s.", "Together these used 45 vCPU-minutes."]}}